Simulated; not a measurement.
{"formula": "BaYCuSe3", "space_group": "Cmcm", "property": "Raman spectrum", "method": {"name": "harmonic modes at Γ, from force constants by displacements in r²SCAN+rVV10, and Born charges and Raman tensors by perturbation theory in r²SCAN, with Placzek's formula for a powder's areas at 532 nm and 300 K, off resonance", "program": "The DFT code, with our own scripts for the modes, their symmetries and their areas", "known_error": "In our tests on 40 insulators, half of 110 measured Raman lines were met within 1.4%, and nine in ten within 7%; the line of largest area was the one that is measured strongest in 8 of 10 crystals (whose spectra we took from memory), and no efficiency was set against a measured one."}, "notes": ["Strongest means of largest area. Widths aren't calculated, and a narrow line may stand taller.", "Only a few kinds of bond are examined in naming a mode's motion, so it may also stretch others.", "The remaining notes are on the crystal's structure and ground state.", "r²SCAN+rVV10 puts Cu's and Ag's filled d levels too high, so such a compound's gap is typically 0.6 to 1.1 eV too narrow, and can close."], "caution": "Some of these results are doubtful; see the notes after them.", "values": {"lines_allowed_by_symmetry": 15, "strongest_line_cm-1": 57, "strongest_line_percent_of_area": 22, "strongest_line_efficiency_1e-9_per_cm_per_sr": 220, "total_efficiency_1e-9_per_cm_per_sr": 1000, "lines": [{"frequency_cm-1": 57, "symmetry": "B1g", "area_percent_of_strongest": 100, "kinetic_energy_and_motion": "Ba 38%, Cu 36%, Se 26%"}, {"frequency_cm-1": 64, "symmetry": "Ag", "area_percent_of_strongest": 76, "kinetic_energy_and_motion": "Ba 41%, Se 31%, Cu 28%"}, {"frequency_cm-1": 69, "symmetry": "B3g", "area_percent_of_strongest": 25, "kinetic_energy_and_motion": "Ba 76%, Se 20%"}, {"frequency_cm-1": 84, "symmetry": "B1g", "area_percent_of_strongest": 21, "kinetic_energy_and_motion": "Ba 51%, Cu 41%"}, {"frequency_cm-1": 87, "symmetry": "B3g", "area_percent_of_strongest": 20, "kinetic_energy_and_motion": "Cu 52%, Se 33%, Ba 15%"}, {"frequency_cm-1": 97, "symmetry": "Ag", "area_percent_of_strongest": 38, "kinetic_energy_and_motion": "Ba 53%, Cu 25%, Se 22%"}, {"frequency_cm-1": 132, "symmetry": "B2g", "area_percent_of_strongest": 12, "kinetic_energy_and_motion": "Se 100%"}, {"frequency_cm-1": 136, "symmetry": "B1g", "area_percent_of_strongest": 16, "kinetic_energy_and_motion": "Se 91%"}, {"frequency_cm-1": 150, "symmetry": "B3g", "area_percent_of_strongest": 2, "kinetic_energy_and_motion": "Se 89%"}, {"frequency_cm-1": 154, "symmetry": "B1g", "area_percent_of_strongest": 4, "kinetic_energy_and_motion": "Se 75%, Cu 22%; stretches Cu–Se"}, {"frequency_cm-1": 160, "symmetry": "Ag", "area_percent_of_strongest": 46, "kinetic_energy_and_motion": "Se 64%, Cu 33%; stretches Cu–Se"}, {"frequency_cm-1": 162, "symmetry": "Ag", "area_percent_of_strongest": 19, "kinetic_energy_and_motion": "Se 92%"}, {"frequency_cm-1": 178, "symmetry": "Ag", "area_percent_of_strongest": 56, "kinetic_energy_and_motion": "Se 91%"}, {"frequency_cm-1": 180, "symmetry": "B3g", "area_percent_of_strongest": 24, "kinetic_energy_and_motion": "Se 60%, Cu 39%; stretches Cu–Se"}, {"frequency_cm-1": 195, "symmetry": "B3g", "area_percent_of_strongest": 1, "kinetic_energy_and_motion": "Se 99%"}], "optical_modes_by_where_symmetry_allows_them": {"Raman": "5Ag + 4B1g + B2g + 5B3g", "infrared": "6B1u + 6B2u + 4B3u", "neither Raman nor infrared": "2Au"}, "mean_electronic_permittivity": 6.76}, "structure": {"cell": {"a": 4.148, "b": 13.908, "c": 10.591}, "sites": [["Ba", "4c", 0, 0.2538, 0.25], ["Y", "4a", 0, 0, 0], ["Cu", "4c", 0, 0.533, 0.25], ["Se", "4c", 0, 0.9321, 0.25], ["Se", "8f", 0, 0.3648, 0.5616]], "relaxed_in": "r²SCAN+rVV10", "starting_structure": "a calculated one from the Materials Project"}, "ground_state": {"method": "r²SCAN+rVV10", "program": "dft", "energy_above_hull_meV_per_atom": 0, "magnetic_order": "none"}, "notes_on_the_results": {"notes": ["The line at 64 cm⁻¹ is 76% as strong as the strongest, so the calculation's error could make them change places.", "In the vibration at 57 cm⁻¹, with the largest move of an atom taken as 0.1 Å, the first-order changes of length include −0.02 to +0.02 Å for Cu–Se (2.45 to 2.50 Å long, and changing most at 2.50) and −0.03 to +0.03 Å for Ba–Se (3.23 to 3.64 Å long, and changing most at 3.32).", "For the three strongest lines, the sites with at least 15% of the kinetic energy are: Ba (38%), Cu (36%) and Se1 (23%) in the B1g line at 57 cm⁻¹; Ba (41%), Cu (28%) and Se1 (19%) in the Ag line at 64 cm⁻¹; Se2 (72%) and Se1 (19%) in the Ag line at 178 cm⁻¹. An element's sites are numbered in the structure's order.", "With a least direct gap of only 1.44 eV in r²SCAN+rVV10, the Raman strengths are rough, and in our test a gap of 1.2 eV gave ZnO the wrong strongest line. They grow fast as a gap narrows, so any error in the gap shows in them, and a laser of 2.33 eV that is near the real gap, or above it, gives other strengths, by resonance.", "A separate calculation of its harmonic spectrum, by frozen waves, found no imaginary mode at its own wavevectors."]}, "run_times": {"this_property": ["r²SCAN+rVV10 finite-difference Γ-point phonons with their ground state (12 atoms, 96 k-points): 1.7 min on 16 vCPUs (AMD EPYC).", "r²SCAN DFPT permittivity and Born charges with their ground state (12 atoms, 96 k-points, further k-points of its own for the field's response): 43 s on 16 vCPUs (AMD EPYC).", "r²SCAN DFPT Raman tensors and χ⁽²⁾ with their ground state (12 atoms, 108 k-points, 324-point k-mesh for the density and further k-points of its own for the field's response): 7.0 min on 16 vCPUs (AMD EPYC).", "Together these used 2.5 vCPU-hours."]}}